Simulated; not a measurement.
{"formula": "C14H18O6", "space_group": "P-1", "property": "relaxed structure and formation energy", "method": {"name": "r²SCAN+rVV10", "program": "dft", "known_error": "On molecular and organic crystals with hydrogen in our tests, none with a Hubbard U, it put 14 formation energies 0.1 eV per atom below their measured enthalpies, and made volumes 5% too small, on average. Its competing phases and elements may have used any of our builds. Put on one zero, their energies agreed within 0.13 meV per atom in nine of ten, but about one magnetic run in fifty ended in another state."}, "notes": ["The hull is built from a list of measured and predicted phases of these elements, in the same method. Most of those were relaxed by a learned potential and then loosely by DFT, which in a few left the potential's cell as it was.", "The formation energy leaves out zero-point energy, which matters with so much hydrogen.", "The cohesive energy is relative to free atoms, and not to free molecules.", "An organic compound can lie far above the hull and still keep, since its bonds change only over high barriers.", "The groups are judged by their atoms' distances, and leave out bonds to metals.", "A label such as C1 counts that element's sites, in the structure's order.", "The formation energy is relative to graphite, H₂ molecules and O₂ molecules.", "Our list of phases has no other structure of this formula, so none was compared.", "In a crystal of molecules, the gap in r²SCAN+rVV10 was typically 35 to 45% narrower than by G₀W₀ in our tests."], "values": {"formation_energy_eV_per_atom": -0.396, "energy_above_hull_meV_per_atom": 161, "cohesive_energy_eV_per_atom": 4.79, "band_gap_eV": 3.34, "gap_is_direct": false, "least_direct_gap_eV": 3.36, "density_g_per_cm3": 1.5, "volume_Å3_per_atom": 8.21, "magnetic_order": "none", "covalent_groups_of_non_metals_per_formula_unit": {"C14H18O6": 1}, "dimensions_of_bonding": 0, "is_polar": false, "nearest_neighbours_Å": {"H–O": 1.01, "C–H": 1.08, "C–O": 1.23}, "neighbours": {"C1": "2 H at 1.09 and 1.10 Å (108° apart), 1 O at 1.43 Å and 1 C at 1.51 Å (O–C–C 107°)", "C2 and C3": "2 H at 1.09 to 1.10 Å (105 to 106° apart) and 2 C at 1.49 to 1.52 Å (C–C–C 112 to 114°)", "C4": "2 O at 1.23 and 1.31 Å (123° apart) and 1 C at 1.49 Å", "C5": "1 O at 1.36 Å and 2 C at 1.39 and 1.40 Å", "C6 and C7": "1 H at 1.08 to 1.09 Å and 2 C at 1.39 to 1.40 Å (C–C–C 120 to 121°)", "H1, H2, H3, H4, H5, H7, H8 and H9": "1 C at 1.08 to 1.10 Å", "H6": "1 O at 1.01 Å, facing 1 O at 1.60 Å (O–H···O 176°)", "O1": "2 C at 1.36 and 1.43 Å (117° apart)", "O2": "1 H at 1.01 Å and 1 C at 1.31 Å", "O3": "1 C at 1.23 Å"}, "lowest_mixture_of_other_formulas": [{"formula": "H2O", "space_group": "R-3", "share_of_atoms": 0.474, "formation_energy_eV_per_atom": -1.067, "structure_is_from": "the Materials Project"}, {"formula": "C", "share_of_atoms": 0.329}, {"formula": "CH4", "space_group": "I-43m", "share_of_atoms": 0.197, "formation_energy_eV_per_atom": -0.258, "structure_is_from": "the Materials Project"}], "energy_above_that_mixture_meV_per_atom": 161}, "measured": ["Measured at an unlisted temperature: a = 4.839 Å, b = 6.630 Å, c = 11.406 Å, α = 83.07°, β = 81.25° and γ = 71.09° (Li, Acta Crystallographica E, 2011; COD 2231893). The relaxed volume is 8.5% smaller. In the measured cell, the relaxed fractional coordinates put every atom but H within 0.08 Å of its measured place, and every H within 0.27 Å. A measured place of H is often rough, above all where it was found with X-rays, which hardly see H and put it too near the atom that it is bonded to.", "Measured: volume 8.98 Å³/atom (296 K, diffraction)."], "structure": {"cell": {"a": 4.705, "b": 6.625, "c": 10.78, "alpha": 84.29, "beta": 78.96, "gamma": 71.24}, "sites": [["C", "2i", 0.0162, 0.284, 0.2313], ["C", "2i", 0.0889, 0.9148, 0.3307], ["C", "2i", 0.2325, 0.0911, 0.2877], ["C", "2i", 0.2807, 0.7325, 0.4014], ["C", "2i", 0.2866, 0.6387, 0.9315], ["C", "2i", 0.3992, 0.7167, 0.0207], ["C", "2i", 0.3884, 0.4203, 0.911], ["H", "2i", 0.0343, 0.8518, 0.2516], ["H", "2i", 0.1292, 0.0246, 0.6054], ["H", "2i", 0.1295, 0.4038, 0.1954], ["H", "2i", 0.1831, 0.6432, 0.6976], ["H", "2i", 0.3024, 0.1406, 0.3677], ["H", "2i", 0.33, 0.4433, 0.4613], ["H", "2i", 0.3172, 0.8868, 0.0355], ["H", "2i", 0.3009, 0.3552, 0.8436], ["H", "2i", 0.4398, 0.0319, 0.2181], ["O", "2i", 0.0815, 0.787, 0.8692], ["O", "2i", 0.2103, 0.5556, 0.4042], ["O", "2i", 0.4818, 0.7478, 0.4549]], "relaxed_in": "r²SCAN+rVV10", "before_relaxation": {"source": "a measured one from the Crystallography Open Database", "space_group": "P-1", "cell": {"a": 4.839, "b": 6.63, "c": 11.406, "alpha": 83.07, "beta": 81.25, "gamma": 71.09}, "sites": [["C", "2i", 0.0123, 0.2853, 0.2266], ["C", "2i", 0.09, 0.9144, 0.3264], ["C", "2i", 0.2239, 0.0911, 0.2843], ["C", "2i", 0.2769, 0.7334, 0.3998], ["C", "2i", 0.2886, 0.6364, 0.9322], ["C", "2i", 0.3941, 0.7154, 0.0172], ["C", "2i", 0.3953, 0.4191, 0.915], ["H", "2i", 0.0536, 0.8585, 0.2575], ["H", "2i", 0.0984, 0.0255, 0.627], ["H", "2i", 0.109, 0.392, 0.1973], ["H", "2i", 0.1552, 0.652, 0.7163], ["H", "2i", 0.2874, 0.1333, 0.3516], ["H", "2i", 0.3171, 0.4683, 0.4509], ["H", "2i", 0.3225, 0.8606, 0.0288], ["H", "2i", 0.3256, 0.3645, 0.8583], ["H", "2i", 0.3965, 0.0371, 0.2276], ["O", "2i", 0.0817, 0.7849, 0.8696], ["O", "2i", 0.2156, 0.5573, 0.4055], ["O", "2i", 0.4691, 0.7524, 0.4516]]}}, "notes_on_the_results": {"notes": ["DFT reaches this structure both by itself and after a learned potential has taken the relaxation's first steps. No distortion of lower symmetry was looked for, except any that an order of spins or orbitals brings, so the crystal may be unstable against one.", "Its volume ends 9% smaller than in the measured structure from which it began. The calculation leaves out thermal and zero-point expansion.", "The strongest bonds, judged by their lengths, form separate C₁₄H₁₈O₆ groups, and the shortest contact between those is H–O at 1.60 Å. Between atoms other than H it is O–O at 2.61 Å.", "No moments survive from a start with parallel spins.", "The band gap is indirect, from the zone-boundary point k = (0.5, 0.5, 0.5) to the zone-boundary point k = (0.5, 0, 0). The least direct gap lies at the zone-boundary point k = (0.5, 0, 0). Here k is in the reciprocal axes of the conventional cell."]}, "run_times": {"relaxation_and_ground_state": ["The learned potential PET-MAD, first guess at the structure, which DFT may not use (38 atoms): 33 s on 4 vCPUs (AMD EPYC).", "r²SCAN+rVV10 single point, 2 runs (38 atoms, 30 k-points, spin-polarised): 6 to 9 s each on 16 vCPUs (AMD EPYC).", "r²SCAN+rVV10 relaxation, 5 runs (38 atoms): from 6 s (32 k-points, 2 steps) to 23 s (30 k-points, 15 steps) on 16 vCPUs (AMD EPYC), summing to 73 s.", "r²SCAN+rVV10 single point with band energies, 3 runs (38 atoms, 32 k-points): from 7 s (bands at 15 k-points) to 17 s (bands at 141 k-points) on 16 vCPUs (AMD EPYC), summing to 37 s.", "Together these used 36 vCPU-minutes."]}}